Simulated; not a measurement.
{"formula": "LiGe3P3", "space_group": "Pmc2_1", "property": "band gap under pressure", "method": {"name": "r²SCAN, from cells of slightly less and more volume with the shape and atoms relaxed, at 0 K", "program": "dft", "known_error": "In our tests of r²SCAN on nine mostly stiff crystals without moments, the gap's dE/d ln V was on average 1.0 eV from the measured one and its dE/dP 7 meV per GPa, though a soft crystal's error per GPa can be many times that."}, "notes": ["The remaining notes are on the crystal's structure and ground state.", "The gap in r²SCAN is typically 20 to 30% too narrow, by our tests."], "structure": {"cell": {"a": 3.616, "b": 7.983, "c": 10.037}, "sites": [["Li", "2a", 0, 0.1412, 0], ["Ge", "2a", 0, 0.1863, 0.2817], ["Ge", "2a", 0, 0.4942, 0.359], ["Ge", "2b", 0.5, 0.297, 0.5956], ["P", "2a", 0, 0.2541, 0.737], ["P", "2b", 0.5, 0.1009, 0.4253], ["P", "2b", 0.5, 0.4365, 0.0026]], "relaxed_in": "r²SCAN", "starting_structure": "a calculated one, made by putting other elements into a structure from the Materials Project or the Crystallography Open Database and relaxing it with the learned potential PET-OMat"}, "values": {"gap_slope_with_pressure_meV_per_GPa": -41.8, "gap_slope_with_log_volume_eV": 1.47, "least_direct_gap_slope_with_log_volume_eV": 1.85, "hydrostatic_bulk_modulus_GPa": 35.1}, "ground_state": {"method": "r²SCAN", "program": "dft", "energy_above_hull_meV_per_atom": 3, "band_gap_eV": 1.11, "magnetic_order": "none"}, "notes_on_the_results": {"notes": ["With 2% less and more volume (steps of 0.02 in ln V), and the shape and atoms relaxed, the pressure changes by +0.74 and −0.66 GPa, which is a bulk modulus of 35.1 GPa. Each 1% of volume changes a by 0.15%, b by 0.52% and c by 0.33%.", "The r²SCAN gap changes by −28 meV when squeezed and by +31 meV when stretched, so dE/d ln V is 1.47 eV and dE/dP is −41.8 meV per GPa.", "The least direct gap changes by −38 meV when squeezed and by +35 meV when stretched, so its dE/d ln V is 1.85 eV and its dE/dP is −52.6 meV per GPa."]}, "run_times": {"this_property": ["r²SCAN relaxation in a fixed cell, 8 runs (14 atoms, 120 k-points): from 14 s (4 steps) to 42 s (7 steps) on 16 vCPUs, summing to 3.7 min.", "r²SCAN single point with band energies, 2 runs (14 atoms, 40 k-points, bands at 38 k-points): 13 s each on 4 vCPUs (AMD EPYC).", "r²SCAN single point with band energies (14 atoms, 40 k-points, bands at 58 k-points): 14 s on 16 vCPUs (Intel Xeon).", "Together these used 65 vCPU-minutes."]}}